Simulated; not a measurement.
{"material": "amorphous SiO₂/largely crystalline HfO₂ with an oxide layer of V, at 10.9×10¹⁴ cations/cm²", "family": "thinner and thicker dipole layers between amorphous silica and largely crystalline hafnia", "design": {"dopant": "V", "codopant": null, "share": 50, "cations": 12}, "added_cations_1e14_per_cm2": {"V": 10.88}, "method": "Learned potentials made this structure. NEP89 quenched the two films, and PET-MAD relaxed them, and then, with every mass set to 25 u, melted the middle of the stack at 5000 K, held it at 3200 K for 4.5 ps, cooled it to 1400 K in 9 ps and then to 100 K, and relaxed it. r²SCAN at 500 eV (PAW, Γ point, dipole correction) then relaxed it for up to 12 steps, towards 0.12 eV/Å. Atoms tagged 0 stayed where the potentials put them, and those tagged 2 moved as one body. The undoped stacks' and crystalline oxides' values were calculated beforehand in the DFT code, with the same PAW files. A threshold shift is the vacuum step of a blank, which is the same stack with a layer of HfO₂, less this stack's. Each film's order is measured by the strongest Bragg peak of its outermost 12 cations, which is 1 in a perfect crystal. With only that many atoms, even a glass has a sizeable peak by chance. They are mostly atoms that are held during the melt, so either film can be less ordered nearer the layer. A cell counts only if a chain of bonds to oxygen joins the silica to the hafnia. By our own rule, a bond is within 1.25 times the sum of two covalent radii, or 3.1 Å for Ag, Cd, Hg, Tl, Pb, Bi and Po. This test wasn't applied to the blank's cells, or to those of the check against measurements. The blank's layer has as many cations as this one. What HSE06 adds to the blank is taken from a blank with eight.", "check_against_measurements": "At this dose the method failed its check. With La, Al and Y, mean shifts from the blank were 0.37 V off, where predicting no shift gives 0.29, though the three came out in the measured order. From the stack with no layer, which wasn't the check's zero, they were 0.20 V off. The measured values were interpolated or scaled from other doses, and the other elements and quantities are unchecked at this one. No measured shift was compared for V.", "limits": "There is no silicon channel, gate metal or fixed charge, and the layer was put at the interface by hand. The potentials have no explicit long-range electrostatics. PET-MAD's energies favour large dipoles more than r²SCAN's do, so it probably exaggerates differences between layers. The slab's free faces can set its gap. The melt's height is fixed by an assumed volume for each oxide, which the added thickness mostly repeats.", "zero_of_the_shifts": "The blank only adds HfO₂ to HfO₂, which should shift nothing, yet its vacuum step lies 0.41 ± 0.05 V from that of the stack with no layer, for an unknown cause. So the zero of these shifts is unsure by about that much, and those from the blank were mostly more negative than the measured ones.", "threshold_shift_of_all_cells_V": {"mean": -0.652, "standard_error": 0.079, "cells": 111, "mean_from_the_stack_with_no_layer": -0.259}, "r2SCAN": {"vacuum_step_hafnia_less_silica_eV": -1.111, "slab_gap_eV": 1.529, "highest_filled_state_shares": {"O": 0.93, "Si": 0.0, "Hf": 0.06, "V": 0.01}, "lowest_empty_state_shares": {"O": 0.26, "Si": 0.01, "Hf": 0.0, "V": 0.72}, "threshold_shift_V": -0.603, "largest_force_left_eV_per_angstrom": 0.837, "dopants": {"V": {"effective_coordination_number": 3.82, "oxygen_bond_angstrom": 1.716, "share_of_its_oxygens_on_Si": 0.2, "share_of_its_oxygens_on_Hf": 0.4}}, "strongest_Bragg_peak_of_the_outermost": {"Hf": 1.0, "Si": 0.52}, "fewest_bonds_to_cut_to_part_the_films": 5, "Si_O_Si_bridges": 45, "oxygens_on_one_Si": 7, "O_O_bonds": 0}, "structure_from_the_learned_potentials": {"cell_angstrom": [10.5, 10.5, 32.0], "elements": "O Si Si O O Si Si O O Si O O O O O O Si Si O O O O O Si O O O O O Si O O Si Si Si O O O O O Si O Si O O Si O Si O O O O O O Si Si Si O Si O Si O O O O O Si Si Si O O O O O O O Hf O O Hf Hf O Hf O Hf O O Hf O O O Hf O O Hf O Hf O O Hf O O O O Hf O O O Hf Hf O O O Hf O Hf O Hf O O O Hf O Hf O Hf O O O Hf O O Hf O O Hf O Hf O O O Hf O O V V O O O V V O O O V O O O O O O O V V O O O O O V O O O O O O V O O O O V V V O O", "tags": "011101101001001000001100111100000101100011010011010001100011010011011000122121121211212112122221111211222212211222212111211221121211122122112122111111111111111111111111111111111111111111", "positions_angstrom": [[3.617, 1.126, 7.518], [0.812, 4.213, 11.783], [7.589, 0.243, 11.508], [7.65, 0.825, 10.009], [2.63, 7.328, 5.691], [6.808, 4.669, 10.976], [2.426, 1.381, 11.569], [6.095, 4.151, 5.928], [4.136, 4.11, 13.5], [1.507, 3.139, 6.314], [9.418, 0.23, 6.145], [1.869, 8.028, 10.161], [2.141, 4.634, 6.075], [0.182, 6.115, 6.137], [6.113, 3.3, 10.384], [10.441, 2.784, 5.982], [6.279, 2.517, 6.119], [1.749, 6.162, 6.467], [7.219, 9.412, 6.997], [8.988, 1.961, 8.068], [10.025, 3.291, 12.168], [8.677, 1.06, 12.444], [2.459, 2.173, 5.417], [8.832, 9.543, 7.098], [2.201, 3.504, 19.229], [4.806, 7.992, 11.461], [9.316, 6.918, 11.278], [0.993, 1.153, 12.428], [9.32, 8.074, 6.702], [2.61, 7.685, 8.787], [4.846, 8.746, 6.458], [6.202, 2.205, 7.717], [6.778, 5.261, 6.919], [9.317, 8.303, 12.055], [9.443, 6.507, 7.073], [10.173, 1.348, 10.304], [2.596, 10.224, 11.295], [1.699, 2.822, 7.909], [9.465, 6.393, 8.705], [7.808, 2.2, 5.667], [1.804, 8.884, 11.524], [6.096, 6.055, 10.536], [3.26, 8.761, 6.235], [0.437, 5.022, 10.442], [5.09, 1.649, 5.402], [9.194, 1.832, 6.443], [2.735, 1.73, 9.999], [10.079, 1.695, 11.901], [9.324, 9.931, 8.596], [8.335, 4.7, 10.462], [3.969, 6.852, 9.101], [2.619, 8.9, 7.712], [6.53, 4.688, 8.419], [7.186, 10.187, 14.346], [5.013, 0.802, 13.069], [3.077, 2.262, 8.545], [6.088, 8.315, 7.364], [6.265, 6.781, 6.874], [9.514, 5.762, 10.179], [2.142, 3.26, 11.861], [3.602, 1.123, 5.887], [3.73, 1.551, 12.541], [8.343, 5.433, 6.574], [1.749, 6.509, 8.075], [8.077, 9.199, 11.506], [0.246, 9.019, 11.926], [5.746, 3.326, 8.796], [9.064, 0.894, 9.242], [5.242, 7.306, 10.03], [5.972, 8.356, 8.997], [3.092, 10.142, 5.384], [4.138, 3.494, 8.645], [6.906, 1.433, 16.565], [0.184, 7.926, 24.592], [0.232, 9.677, 26.547], [9.143, 10.002, 21.953], [1.598, 9.676, 25.072], [9.402, 6.126, 16.307], [2.384, 9.021, 19.223], [6.847, 2.669, 25.091], [10.294, 7.997, 22.52], [5.436, 0.924, 24.602], [10.464, 3.897, 19.129], [9.011, 8.096, 13.649], [9.439, 4.42, 26.183], [1.653, 7.062, 22.644], [8.291, 9.673, 26.612], [10.02, 4.301, 22.287], [1.596, 2.356, 22.98], [7.958, 4.419, 24.804], [4.054, 4.091, 21.257], [6.847, 6.17, 25.09], [3.034, 9.674, 26.606], [8.293, 6.173, 26.612], [1.598, 2.675, 25.069], [6.661, 9.657, 22.922], [5.533, 7.94, 22.474], [3.484, 2.603, 16.87], [6.467, 2.676, 22.983], [6.85, 9.671, 25.086], [1.26, 9.731, 22.829], [3.95, 8.865, 21.913], [5.477, 2.669, 26.563], [5.432, 4.418, 24.604], [1.597, 6.176, 25.072], [2.713, 7.926, 24.788], [9.076, 2.281, 22.647], [7.962, 7.921, 24.799], [9.437, 7.922, 26.182], [5.653, 4.53, 22.446], [9.599, 6.224, 22.786], [5.433, 7.914, 24.603], [8.292, 2.669, 26.616], [9.439, 0.922, 26.181], [5.478, 6.167, 26.563], [2.532, 9.838, 20.972], [0.182, 4.424, 24.591], [7.446, 0.993, 22.379], [5.721, 1.828, 14.128], [2.657, 6.486, 20.15], [0.234, 2.675, 26.548], [2.479, 2.865, 21.173], [3.31, 1.123, 20.886], [4.18, 4.423, 26.184], [5.477, 9.671, 26.553], [9.584, 9.64, 19.767], [7.663, 9.129, 19.615], [2.716, 0.923, 24.786], [0.636, 0.249, 20.507], [4.18, 7.922, 26.184], [6.677, 6.169, 23.015], [2.398, 5.114, 15.286], [0.166, 1.036, 22.326], [2.712, 4.428, 24.788], [0.233, 6.173, 26.549], [1.311, 7.415, 18.755], [0.186, 0.929, 24.59], [4.182, 0.922, 26.183], [4.188, 6.184, 22.651], [6.896, 4.199, 20.842], [7.964, 0.921, 24.796], [3.853, 3.906, 18.247], [3.035, 2.674, 26.599], [3.035, 6.176, 26.604], [6.184, 3.742, 14.053], [7.513, 8.522, 14.449], [8.425, 3.304, 18.764], [5.571, 3.149, 18.76], [0.047, 2.832, 17.25], [2.682, 6.032, 21.758], [7.052, 3.014, 19.657], [6.683, 4.592, 12.595], [0.641, 5.578, 18.45], [5.872, 4.701, 15.265], [2.571, 1.529, 15.877], [6.266, 7.73, 13.71], [7.205, 1.461, 20.483], [4.035, 5.671, 17.346], [4.557, 9.75, 13.53], [1.284, 0.538, 16.628], [7.743, 3.069, 14.572], [7.715, 8.236, 16.146], [4.296, 8.135, 13.167], [7.528, 1.389, 15.13], [5.947, 7.183, 20.648], [0.113, 8.026, 20.521], [1.983, 2.592, 14.56], [3.58, 0.462, 15.332], [1.558, 4.695, 21.993], [10.21, 1.242, 16.924], [4.036, 7.244, 14.715], [9.486, 0.522, 18.25], [2.085, 7.415, 16.779], [9.533, 4.898, 20.551], [0.365, 2.747, 20.851], [7.643, 6.587, 18.339], [3.189, 6.422, 16.031], [5.421, 8.314, 18.223], [2.596, 8.077, 12.747], [6.067, 0.447, 11.914], [9.263, 1.047, 15.463], [2.526, 4.05, 13.764], [6.58, 7.822, 19.19], [8.774, 7.255, 17.204], [10.004, 8.286, 18.064], [1.31, 5.178, 13.003]]}, "structure_after_r2SCAN": {"cell_angstrom": [10.5, 10.5, 32.0], "elements": "O Si Si O O Si Si O O Si O O O O O O Si Si O O O O O Si O O O O O Si O O Si Si Si O O O O O Si O Si O O Si O Si O O O O O O Si Si Si O Si O Si O O O O O Si Si Si O O O O O O O Hf O O Hf Hf O Hf O Hf O O Hf O O O Hf O O Hf O Hf O O Hf O O O O Hf O O O Hf Hf O O O Hf O Hf O Hf O O O Hf O Hf O Hf O O O Hf O O Hf O O Hf O Hf O O O Hf O O V V O O O V V O O O V O O O O O O O V V O O O O O V O O O O O O V O O O O V V V O O", "tags": "011101101001001000001100111100000101100011010011010001100011010011011000122121121211212112122221111211222212211222212111211221121211122122112122111111111111111111111111111111111111111111", "positions_angstrom": [[3.617, 1.126, 7.518], [0.872, 4.244, 11.804], [7.624, 0.265, 11.522], [7.66, 0.849, 10.023], [2.63, 7.328, 5.691], [6.837, 4.684, 10.959], [2.468, 1.395, 11.582], [6.095, 4.151, 5.928], [4.299, 4.114, 13.434], [1.507, 3.139, 6.314], [9.418, 0.23, 6.145], [1.888, 8.053, 10.167], [2.141, 4.634, 6.075], [0.182, 6.115, 6.137], [6.124, 3.318, 10.384], [10.441, 2.784, 5.982], [6.279, 2.517, 6.119], [1.749, 6.162, 6.467], [7.219, 9.412, 6.997], [8.988, 1.961, 8.068], [10.083, 3.317, 12.165], [8.7, 1.103, 12.452], [2.459, 2.173, 5.417], [8.832, 9.543, 7.098], [1.918, 3.225, 19.361], [4.787, 8.041, 11.47], [9.34, 6.933, 11.278], [1.024, 1.186, 12.431], [9.32, 8.074, 6.702], [2.61, 7.685, 8.787], [4.846, 8.746, 6.458], [6.202, 2.205, 7.717], [6.778, 5.261, 6.919], [9.354, 8.317, 12.059], [9.443, 6.507, 7.073], [10.183, 1.345, 10.306], [2.632, 10.231, 11.352], [1.699, 2.822, 7.909], [9.465, 6.393, 8.705], [7.808, 2.2, 5.667], [1.845, 8.882, 11.548], [6.085, 6.066, 10.563], [3.26, 8.761, 6.235], [0.479, 5.059, 10.466], [5.09, 1.649, 5.402], [9.194, 1.832, 6.443], [2.742, 1.716, 9.996], [10.11, 1.721, 11.897], [9.324, 9.931, 8.596], [8.361, 4.714, 10.435], [3.969, 6.852, 9.101], [2.619, 8.9, 7.712], [6.53, 4.688, 8.419], [7.188, 10.155, 14.376], [5.056, 0.812, 13.099], [3.077, 2.262, 8.545], [6.088, 8.315, 7.364], [6.265, 6.781, 6.874], [9.546, 5.775, 10.181], [2.204, 3.28, 11.861], [3.602, 1.123, 5.887], [3.798, 1.575, 12.524], [8.343, 5.433, 6.574], [1.749, 6.509, 8.075], [8.141, 9.233, 11.499], [0.285, 9.028, 11.95], [5.746, 3.326, 8.796], [9.069, 0.894, 9.244], [5.229, 7.328, 10.055], [5.972, 8.356, 8.997], [3.092, 10.142, 5.384], [4.138, 3.494, 8.645], [6.972, 1.336, 16.596], [-0.186, 7.659, 24.585], [-0.138, 9.41, 26.54], [8.821, 9.786, 21.919], [1.228, 9.408, 25.065], [9.115, 5.778, 16.383], [2.145, 8.719, 19.309], [6.477, 2.402, 25.084], [9.956, 7.779, 22.476], [5.066, 0.657, 24.595], [10.307, 3.657, 19.126], [9.015, 8.098, 13.644], [9.069, 4.153, 26.176], [1.369, 6.942, 22.43], [7.921, 9.406, 26.605], [9.767, 4.035, 22.276], [1.21, 2.172, 23.003], [7.588, 4.152, 24.797], [3.893, 3.769, 21.006], [6.477, 5.903, 25.083], [2.664, 9.407, 26.6], [7.923, 5.906, 26.605], [1.228, 2.408, 25.062], [6.313, 9.399, 22.883], [5.246, 7.694, 22.477], [3.181, 3.007, 17.177], [6.111, 2.397, 22.973], [6.48, 9.404, 25.079], [0.913, 9.478, 22.844], [3.584, 8.459, 21.929], [5.107, 2.402, 26.556], [5.061, 4.151, 24.597], [1.227, 5.909, 25.065], [2.343, 7.659, 24.781], [8.725, 2.04, 22.596], [7.591, 7.654, 24.792], [9.067, 7.655, 26.175], [5.379, 4.235, 22.422], [9.366, 5.974, 22.771], [5.063, 7.648, 24.597], [7.922, 2.402, 26.609], [9.069, 0.655, 26.174], [5.108, 5.9, 26.556], [2.215, 9.556, 21.056], [-0.189, 4.157, 24.584], [7.109, 0.742, 22.311], [5.81, 1.848, 14.111], [2.583, 5.994, 19.95], [-0.136, 2.408, 26.541], [2.208, 2.582, 21.233], [3.021, 0.826, 21.078], [3.81, 4.156, 26.178], [5.106, 9.404, 26.546], [9.423, 9.42, 19.643], [7.473, 9.04, 19.521], [2.345, 0.656, 24.779], [0.368, 0.013, 20.524], [3.81, 7.655, 26.178], [6.325, 5.904, 22.987], [2.611, 5.152, 15.207], [-0.183, 0.793, 22.339], [2.341, 4.16, 24.781], [-0.137, 5.906, 26.542], [1.13, 7.148, 18.666], [-0.184, 0.662, 24.583], [3.811, 0.655, 26.176], [3.856, 5.829, 22.594], [6.767, 3.993, 20.945], [7.594, 0.654, 24.789], [3.614, 4.177, 18.808], [2.664, 2.407, 26.592], [2.664, 5.909, 26.597], [6.246, 3.83, 14.064], [7.49, 8.494, 14.412], [8.242, 3.051, 18.846], [5.432, 3.316, 18.695], [-0.177, 2.711, 17.218], [2.407, 5.856, 21.672], [6.805, 2.875, 19.662], [6.825, 4.573, 12.583], [0.562, 5.294, 18.376], [5.956, 4.915, 15.172], [2.743, 1.77, 16.093], [6.251, 7.764, 13.591], [6.768, 1.282, 20.451], [3.964, 5.699, 17.468], [4.512, 9.834, 13.657], [1.399, 0.64, 16.527], [7.736, 3.11, 14.72], [7.606, 8.045, 16.075], [4.31, 8.193, 13.234], [7.538, 1.386, 15.136], [5.716, 7.108, 20.602], [-0.179, 7.786, 20.468], [2.223, 2.643, 14.577], [4.017, 0.847, 15.846], [1.382, 4.5, 22.022], [10.244, 1.114, 16.798], [4.086, 7.379, 14.792], [9.571, 0.239, 18.074], [1.965, 7.292, 16.757], [9.43, 4.722, 20.53], [0.096, 2.489, 20.893], [7.342, 6.462, 18.31], [3.242, 6.432, 16.099], [5.211, 8.274, 18.173], [2.615, 8.075, 12.778], [6.103, 0.401, 11.957], [9.291, 0.956, 15.339], [2.676, 4.047, 13.707], [6.355, 7.756, 19.144], [8.541, 7.001, 17.179], [9.824, 7.996, 17.996], [1.398, 5.187, 13.016]]}, "notes_on_the_results": {"note": "This is one small cell. Its step scatters from cell to cell by 0.6 to 1.2 V, depending on the layer, so only the mean of many is a prediction. A state's shares are as the DFT code divides it among the atoms, and another division would give other shares. In 27 of the 111 cells in the mean, cutting 3 bonds or fewer would part the two films. The other 84 have a mean shift of −0.61 ± 0.08 V."}, "run_times": ["melt and quench of 2 cells with the learned potential PET-MAD, 64 runs (186 atoms): 2,496 to 8,073 s each on 4 vCPUs (AMD EPYC, Intel Xeon).", "r²SCAN relaxation, 127 runs (186 atoms): 136 to 1,476 s each on 16 vCPUs (AMD EPYC, Intel Xeon).", "HSE06 single point, 4 runs (186 atoms): 783 to 1,793 s each on 16 vCPUs (AMD EPYC, Intel Xeon)."]}